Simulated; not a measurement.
{"series": "F on the dangling bonds in a stack of SiO₂ on strained Si₀.₅Ge₀.₅(001)", "what_changes": "the site", "about": "These values are gathered from the members' own records, and the series may have further members that aren't given here. A pair of members is compared in the methods that have both. The methods disagree on it if two put it in opposite orders, each by more than any stated margin, and it's otherwise too close to tell if one is within that margin. Signs are counted likewise. A percentage is null where the mean size is within the margin. Agreement between methods doesn't show that they're right.", "quantities": [{"quantity": "the binding energy against the free atoms or radicals, in eV, with the Fermi level at mid-gap in Si₀.₅Ge₀.₅", "methods_and_checks": ["Plane-wave PAW DFT, with waves that fade out about a cutoff of 510 eV and end at 561, the one k-point (¼, ¼, ¼) and 0.01 eV of Gaussian smearing. The meta-GGA r²SCAN and the screened hybrid HSE06 each relaxed all the atoms, at a fixed lattice. The learned potential PET-MAD proposed the forms. Each defect is in its lowest held charge, and a group such as OH is whole unless a note says otherwise. A layer's band edges are calculated apart, in the same functional on a k-mesh, and lined up by the potential at its inner atoms. They are the bulk material's, and lack a thin layer's confinement, though a monolayer's are those of the lone sheet. A crystal's have r²SCAN's shift from spin–orbit coupling, which nothing else has, and a glass's lie in the tails of its bands. Against 10 measured activation energies of H₂'s reaction with dangling bonds and of the H's loss, with zero-point terms, HSE06 was 0.35 eV off on average (16% of their size). That missed our marks, but beat predicting no change between like cases. The others' mean misses were: HISS 0.36 eV (17%), r²SCAN 0.39 eV (18%). At the Si and Ge of a channel, its barriers counted from H₂ in the gas were on average 0.33 eV too low (21%), and its energies to free an H atom 0.48 eV too high (18%). Some of the measured barriers count from H₂ dissolved in the oxide, which could move that first error by 0.1 eV (6%) either way. Those are all in Si, SiGe, SiC or SiO₂, and no other material's, passivant's or step's energy was checked. r²SCAN's anharmonic X–H stretches were on average 2.6% from 12 measured ones, some of them on free surfaces. That failed our check, as it did no better between like cases than predicting no change. Against 10 measured levels of dangling bonds at Si and SiC under SiO₂, HSE06 was 0.58 eV off on average (28% of the gap). That failed our check, as it did no better between like cases than predicting no change. On Si its +1/0 levels were on average 0.31 eV too low (28%), and its 0/−1 levels 0.13 eV too high (12%). On SiC those of a C adatom over a second-layer C, which may not be the measured centre, were 2.01 eV too high (62%). Against 46 measured levels of main-group defects in bulk crystals, placed in the middle of such stacks' channels, HSE06 gave a value for 43, and was 0.13 eV off on average (7% of the gap). That missed our marks, but beat predicting no change between like cases. Against 24 measured levels of transition metals placed likewise, HSE06 was 0.18 eV off on average (13% of the gap). That passed our check. Against 9 measured levels in insulators, which are less surely assigned, HSE06 gave a value for 7, and was 0.54 eV off on average (8% of the insulator's calculated gap), mostly too low. That missed our marks, but beat predicting no change between like cases. Against 36 measured valence offsets at insulators, HSE06 was 0.73 eV off on average (36% of their size), mostly too low. That missed our marks, but beat predicting no change between like cases. HSE06's isotropic hyperfine couplings were a median of 22% from 9 measured ones. That missed our marks, but beat predicting no change between like cases. For SiO₂ on strained Si₀.₅Ge₀.₅(001), the HSE06 barrier for electrons from Si₀.₅Ge₀.₅ into amorphous SiO₂, as a mean over its interfaces, is 0.70 eV (23%) under one laboratory's measurement. On SiO₂ on strained Si₀.₅Ge₀.₅(001): The disorder of so small a cell leaves a built-in field of about 0.5 V/nm in the film, in HSE06, which shifts its levels with depth."], "members": [{"member": "a dangling bond on Si, backed by one Ge, one O and one Si, at H111, 0.7 Å into the Si₀.₅Ge₀.₅ from interface 2, strained Si₀.₅Ge₀.₅(001) under SiO₂", "note": "The stack was built round an H atom at this site, so a larger passivant may have less room than one that was there as the insulator grew.", "HSE06": 5.6, "HISS": 5.71, "r²SCAN": 5.8}, {"member": "a dangling bond on Si, backed by three O, at H113, 3.2 Å into the amorphous SiO₂ from interface 2, strained Si₀.₅Ge₀.₅(001) under SiO₂", "note": "The stack was built round an H atom at this site, so a larger passivant may have less room than one that was there as the insulator grew.", "HSE06": 6.95, "HISS": 7.1, "r²SCAN": 7.04}, {"member": "a dangling bond on Si, backed by two Si and one Ge (a centre of the Pb family), at H106, 0.9 Å into the Si₀.₅Ge₀.₅ from interface 1, strained Si₀.₅Ge₀.₅(001) under SiO₂", "note": "At mid-gap HSE06 has the charge −1 when bare, and 0 with the passivant. The stack was built round an H atom at this site, so a larger passivant may have less room than one that was there as the insulator grew. In HSE06's charge −1 the passivant has left the defect's own atoms, and bonds to Si97. In HSE06's charge −2 the passivant has left the defect's own atoms, and bonds to Si97. With the passivant: In HSE06's charge −1 and −2 every held start rebonded, so that the defect left the site at which it was made, or spread into the glass. A level to a charge that stayed includes that rearrangement, which needn't be undone when the carrier returns. With the passivant: In HSE06's charge −1 and −2 the defect's rebonding has left Si102 short of a bond, about 5 Å away and 1.1 Å into the Si₀.₅Ge₀.₅ from interface 1, strained Si₀.₅Ge₀.₅(001) under SiO₂. A carrier on such an atom counts as staying at the defect, but the place given and the model of the images don't follow it there. ", "HSE06": 5.55, "HISS": 5.73, "r²SCAN": 5.64}, {"member": "a dangling bond on Si, backed by two Si and one Ge (a model of the Pb1 centre), at H109, 1.0 Å into the Si₀.₅Ge₀.₅ from interface 1, strained Si₀.₅Ge₀.₅(001) under SiO₂", "note": "The stack was built round an H atom at this site, so a larger passivant may have less room than one that was there as the insulator grew.", "HSE06": 5.35, "HISS": 5.46, "r²SCAN": 5.5}, {"member": "a dangling bond on Si, backed by two Si and one Ge, at H110, 0.8 Å into the Si₀.₅Ge₀.₅ from interface 2, strained Si₀.₅Ge₀.₅(001) under SiO₂", "note": "The stack was built round an H atom at this site, so a larger passivant may have less room than one that was there as the insulator grew.", "HSE06": 5.51, "HISS": 5.64, "r²SCAN": 5.66}], "agreement": {"margin": 0.05, "all methods": {"on_each_member's_sign": {"agree": 5, "disagree": 0}, "on_each_pair's_order": {"agree": 8, "disagree": 0, "too_close_to_tell": 2}}, "HISS against HSE06": {"on_each_member's_sign": {"agree": 5, "disagree": 0}, "on_each_pair's_order": {"agree": 8, "disagree": 0, "too_close_to_tell": 2}, "mean_difference": 0.136, "mean_absolute_difference_as_percent_of_the_mean_size": 2.3, "mean_absolute_difference_in_changes_between_members_as_percent_of_their_mean_size": 5.5}, "r²SCAN against HSE06": {"on_each_member's_sign": {"agree": 5, "disagree": 0}, "on_each_pair's_order": {"agree": 8, "disagree": 0, "too_close_to_tell": 2}, "mean_difference": 0.136, "mean_absolute_difference_as_percent_of_the_mean_size": 2.3, "mean_absolute_difference_in_changes_between_members_as_percent_of_their_mean_size": 8.5}}}, {"quantity": "the energy that passivation takes up, in eV, with atoms exchanged with their elements and the Fermi level at mid-gap in Si₀.₅Ge₀.₅", "methods_and_checks": ["Plane-wave PAW DFT, with waves that fade out about a cutoff of 510 eV and end at 561, the one k-point (¼, ¼, ¼) and 0.01 eV of Gaussian smearing. The meta-GGA r²SCAN and the screened hybrid HSE06 each relaxed all the atoms, at a fixed lattice. The learned potential PET-MAD proposed the forms. Each defect is in its lowest held charge, and a group such as OH is whole unless a note says otherwise. A layer's band edges are calculated apart, in the same functional on a k-mesh, and lined up by the potential at its inner atoms. They are the bulk material's, and lack a thin layer's confinement, though a monolayer's are those of the lone sheet. A crystal's have r²SCAN's shift from spin–orbit coupling, which nothing else has, and a glass's lie in the tails of its bands. Against 10 measured activation energies of H₂'s reaction with dangling bonds and of the H's loss, with zero-point terms, HSE06 was 0.35 eV off on average (16% of their size). That missed our marks, but beat predicting no change between like cases. The others' mean misses were: HISS 0.36 eV (17%), r²SCAN 0.39 eV (18%). At the Si and Ge of a channel, its barriers counted from H₂ in the gas were on average 0.33 eV too low (21%), and its energies to free an H atom 0.48 eV too high (18%). Some of the measured barriers count from H₂ dissolved in the oxide, which could move that first error by 0.1 eV (6%) either way. Those are all in Si, SiGe, SiC or SiO₂, and no other material's, passivant's or step's energy was checked. r²SCAN's anharmonic X–H stretches were on average 2.6% from 12 measured ones, some of them on free surfaces. That failed our check, as it did no better between like cases than predicting no change. Against 10 measured levels of dangling bonds at Si and SiC under SiO₂, HSE06 was 0.58 eV off on average (28% of the gap). That failed our check, as it did no better between like cases than predicting no change. On Si its +1/0 levels were on average 0.31 eV too low (28%), and its 0/−1 levels 0.13 eV too high (12%). On SiC those of a C adatom over a second-layer C, which may not be the measured centre, were 2.01 eV too high (62%). Against 46 measured levels of main-group defects in bulk crystals, placed in the middle of such stacks' channels, HSE06 gave a value for 43, and was 0.13 eV off on average (7% of the gap). That missed our marks, but beat predicting no change between like cases. Against 24 measured levels of transition metals placed likewise, HSE06 was 0.18 eV off on average (13% of the gap). That passed our check. Against 9 measured levels in insulators, which are less surely assigned, HSE06 gave a value for 7, and was 0.54 eV off on average (8% of the insulator's calculated gap), mostly too low. That missed our marks, but beat predicting no change between like cases. Against 36 measured valence offsets at insulators, HSE06 was 0.73 eV off on average (36% of their size), mostly too low. That missed our marks, but beat predicting no change between like cases. HSE06's isotropic hyperfine couplings were a median of 22% from 9 measured ones. That missed our marks, but beat predicting no change between like cases. For SiO₂ on strained Si₀.₅Ge₀.₅(001), the HSE06 barrier for electrons from Si₀.₅Ge₀.₅ into amorphous SiO₂, as a mean over its interfaces, is 0.70 eV (23%) under one laboratory's measurement. On SiO₂ on strained Si₀.₅Ge₀.₅(001): The disorder of so small a cell leaves a built-in field of about 0.5 V/nm in the film, in HSE06, which shifts its levels with depth."], "members": [{"member": "a dangling bond on Si, backed by one Ge, one O and one Si, at H111, 0.7 Å into the Si₀.₅Ge₀.₅ from interface 2, strained Si₀.₅Ge₀.₅(001) under SiO₂", "note": "The stack was built round an H atom at this site, so a larger passivant may have less room than one that was there as the insulator grew.", "HSE06": -4.82, "HISS": -5.06, "r²SCAN": -4.95}, {"member": "a dangling bond on Si, backed by three O, at H113, 3.2 Å into the amorphous SiO₂ from interface 2, strained Si₀.₅Ge₀.₅(001) under SiO₂", "note": "The stack was built round an H atom at this site, so a larger passivant may have less room than one that was there as the insulator grew.", "HSE06": -6.17, "HISS": -6.46, "r²SCAN": -6.18}, {"member": "a dangling bond on Si, backed by two Si and one Ge (a centre of the Pb family), at H106, 0.9 Å into the Si₀.₅Ge₀.₅ from interface 1, strained Si₀.₅Ge₀.₅(001) under SiO₂", "note": "At mid-gap HSE06 has the charge −1 when bare, and 0 with the passivant. The stack was built round an H atom at this site, so a larger passivant may have less room than one that was there as the insulator grew. In HSE06's charge −1 the passivant has left the defect's own atoms, and bonds to Si97. In HSE06's charge −2 the passivant has left the defect's own atoms, and bonds to Si97. With the passivant: In HSE06's charge −1 and −2 every held start rebonded, so that the defect left the site at which it was made, or spread into the glass. A level to a charge that stayed includes that rearrangement, which needn't be undone when the carrier returns. With the passivant: In HSE06's charge −1 and −2 the defect's rebonding has left Si102 short of a bond, about 5 Å away and 1.1 Å into the Si₀.₅Ge₀.₅ from interface 1, strained Si₀.₅Ge₀.₅(001) under SiO₂. A carrier on such an atom counts as staying at the defect, but the place given and the model of the images don't follow it there. ", "HSE06": -4.77, "HISS": -5.08, "r²SCAN": -4.78}, {"member": "a dangling bond on Si, backed by two Si and one Ge (a model of the Pb1 centre), at H109, 1.0 Å into the Si₀.₅Ge₀.₅ from interface 1, strained Si₀.₅Ge₀.₅(001) under SiO₂", "note": "The stack was built round an H atom at this site, so a larger passivant may have less room than one that was there as the insulator grew.", "HSE06": -4.57, "HISS": -4.81, "r²SCAN": -4.65}, {"member": "a dangling bond on Si, backed by two Si and one Ge, at H110, 0.8 Å into the Si₀.₅Ge₀.₅ from interface 2, strained Si₀.₅Ge₀.₅(001) under SiO₂", "note": "The stack was built round an H atom at this site, so a larger passivant may have less room than one that was there as the insulator grew.", "HSE06": -4.73, "HISS": -4.99, "r²SCAN": -4.81}], "agreement": {"margin": 0.05, "all methods": {"on_each_member's_sign": {"agree": 5, "disagree": 0}, "on_each_pair's_order": {"agree": 8, "disagree": 0, "too_close_to_tell": 2}}, "HISS against HSE06": {"on_each_member's_sign": {"agree": 5, "disagree": 0}, "on_each_pair's_order": {"agree": 8, "disagree": 0, "too_close_to_tell": 2}, "mean_difference": -0.268, "mean_absolute_difference_as_percent_of_the_mean_size": 5.3, "mean_absolute_difference_in_changes_between_members_as_percent_of_their_mean_size": 5.8}, "r²SCAN against HSE06": {"on_each_member's_sign": {"agree": 5, "disagree": 0}, "on_each_pair's_order": {"agree": 8, "disagree": 0, "too_close_to_tell": 2}, "mean_difference": -0.062, "mean_absolute_difference_as_percent_of_the_mean_size": 1.2, "mean_absolute_difference_in_changes_between_members_as_percent_of_their_mean_size": 9.4}}}]}